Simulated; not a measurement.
{"fragment": "COOH", "formula": "CHO2", "face": "C54-TiSi₂(111)", "about": "Part of a network of reactions for the thermal atomic layer deposition of TiSi2 on itself. The slab was cut from the crystal at rev-vdW-DF2's lattice (a = 4.805, b = 8.267, c = 8.541 Å), and is 6.9 Å thick, with its lowest 42% of atoms held and Si outermost. In rev-vdW-DF2 it had the lowest surface energy of 26 endings of 9 low-index faces that aren't polar, each in its smallest cell, at chemical potentials midway between those of the film's equilibria with its two neighbouring solids. In rev-vdW-DF2's tests of this slab with Cl, CO and an adatom, a finer k-mesh than the energies' moved an energy of adsorption by up to 0.01 eV (1.1%), a wider cell (where the site was the same) by 0.006 eV (0.5%), and more held layers by 0.04 eV (3.5%), where the percentages are of those energies' mean size. The film is taken to be this form of the crystal, though it may grow in another, or be amorphous.", "method": "Plane-wave PAW DFT. rev-vdW-DF2 made the structures and vibrations, from starts that learned potentials proposed, and r²SCAN+rVV10, optB88-vdW and RPBE are single points on those structures. optB88-vdW is close kin to rev-vdW-DF2, so their agreement shows little, and RPBE has no dispersion, so it binds large fragments too weakly. A star marks what is adsorbed. Each fragment is alone in its cell on a clean face, where a film that grows is crowded and rough. Energies are electronic, with no zero-point energy unless they say so. The slab is Ti24Si48, with its lowest 30 atoms held, in a cell of 1.36 nm² by 22.5 Å, with a dipole correction. Its k-mesh is 2×2 shifted for structures and 3×3 for energies, which are extrapolated from a Gaussian smearing of 0.2 eV. Each energy had a search for lower electronic states. rev-vdW-DF2's also tested for a magnet, and the other methods have spin only where it found one. Free molecules and solids were relaxed in rev-vdW-DF2 too, in cells and meshes of their own, and each method has one cutoff for them and the slab. Atoms count as bonded within 1.22 times the sum of their covalent radii plus 0.1 Å, and hollows of different stacking aren't told apart. Wavenumbers are with the slab held still, so by the reduced mass the stretch of a bond to one of its atoms is too low, by up to about half where that atom is much the lighter.", "search": "The learned potential PET-MAD relaxed 112 starts, which were made by docking it at random sites. It then tried 64 changes to the lowest. Another learned potential relaxed 144 more starts. DFT relaxed 5 of the proposed structures.", "known_errors": ["Against 9 binding energies of H, O and small molecules on Ru, Rh and Ir, derived from measurements, the mean absolute error was 0.33 eV (29% of the mean size) in rev-vdW-DF2, 0.49 (43%) in r²SCAN+rVV10, 0.33 (29%) in optB88-vdW and 0.29 (25%) in RPBE. In rev-vdW-DF2, all of them were too strong. RPBE's error is mostly that of NH₃ and two alkanes, which it binds too weakly or not at all. In rev-vdW-DF2, 7 differences between them of over 0.2 eV (0.61 on average) were 25% off, and 100% had the right sign. So rev-vdW-DF2 missed our pass mark (0.2 eV and 25%, with differences under 50% off and 85% right in sign). Trends between faces are barely tested. No measured case had a halogen, a precursor or a large ligand, or was on Mo or a compound.", "A random 75 early fragments were searched again, about three times as hard and from another seed. In rev-vdW-DF2 that found a state over 0.1 eV lower (3% of a mean formation energy) in 6 of them, by at most 0.8 eV. The larger ones among them had had about 50 to 65 starts on PET-MAD, where later ones have 112."], "first_starts_that_became_something_else_on_PET-MAD": {"CO* + OH*": 9, "COH* + O*": 1}, "formation_energy_eV": {"reaction": "2 H2O(g) + CH4(g) → COOH* + 3.5 H2(g)", "rev-vdW-DF2": 1.74, "r²SCAN+rVV10": 2.01, "optB88-vdW": 1.64, "RPBE": 2.57, "range": "0.93 eV, 47% of their mean size (0.37 eV without RPBE)", "signs": "agree"}, "in_rev-vdW-DF2": {"bonded": "O to 1 Si; C to 1 Si and 1 Ti", "bonds_to_the_slab_Å": {"O1–Si(s)": [1.82], "C2–Ti(s)": [2.19], "C2–Si(s)": [2.39]}, "own_bonds_Å": {"O1–C2": 1.3, "C2–O3": 1.34, "O3–H4": 0.98}, "bader_charge_e": -0.87, "bader_charges_e": {"O1": -1.31, "C2": 0.95, "O3": -1.08, "H4": 0.57}, "work_function_eV": {"clean": 4.68, "with_it": 4.75}, "d_band_centre_of_the_bonded_atoms_when_clean_eV": 1.13, "largest_move_of_a_slab_atom_Å": 0.31, "poses_and_their_eV_above_it_on_the_structures_mesh": [["O to 1 Si; C to 1 Si and 1 Ti", 0.0], ["O to 1 Ti; C to 1 Si and 1 Ti", 0.02], ["O to 1 Si; C to 1 Ti", 0.04], ["O to 1 Ti; C to 1 Si", 0.09], ["O to 1 Si; C to 1 Si", 0.3]], "structure_Å": "O1 0.00 0.00 1.38; C2 -0.95 0.87 1.17; O3 -1.43 1.35 2.32; H4 -2.14 1.99 2.10; Si(s) 0.46 -0.33 -0.35; Ti(s) -1.46 1.29 -0.92"}, "run_times": ["a search for a fragment's poses with the learned potential PET-MAD (76 atoms): 339 s on 16 vCPUs (AMD EPYC).", "relaxations with a learned potential, and not DFT (76 atoms): 25 s on one shared H100.", "rev-vdW-DF2 relaxation of a slab, 6 runs (72 to 76 atoms): 25 to 193 s each on 16 vCPUs (AMD EPYC, Intel Xeon).", "rev-vdW-DF2 single point on a slab, with a search for lower electronic states, 4 runs (72 to 76 atoms): 15 to 1,069 s each on 16 vCPUs (AMD EPYC, Intel Xeon).", "r²SCAN+rVV10 single point on a slab, with a search for lower electronic states, 2 runs (72 to 76 atoms): 68 to 104 s each on 16 vCPUs (AMD EPYC).", "optB88-vdW single point on a slab, with a search for lower electronic states, 2 runs (72 to 76 atoms): 23 to 31 s each on 16 vCPUs (AMD EPYC).", "RPBE single point on a slab, with a search for lower electronic states, 2 runs (72 to 76 atoms): 28 to 31 s each on 16 vCPUs (AMD EPYC).", "rev-vdW-DF2 force constants of an adsorbate by finite differences in the DFT code (76 atoms): 342 s on 16 vCPUs (AMD EPYC)."]}